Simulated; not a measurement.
{"formula": "Ir6InB5", "space_group": "C2/m", "property": "optical response and colour of a metal", "method": {"name": "r²SCAN", "program": "dft", "known_error": "In our tests on 21 metals, its reflectance near 633 nm missed the measured one by 4 percentage points in the median, but by 19 to 28 in copper, TiN and AuAl₂, and in an earlier test by 38 in VN."}, "notes": ["The spectrum is that of independent particles, without local fields or spin–orbit coupling. The free electrons' damping isn't calculated, but taken as 0.1 eV. The transitions between bands are smeared by 0.1 eV, and their lifetimes, which would smooth peaks and dips, are left out.", "A reflectance is a flat surface's at normal incidence, and the colour is that of its mirror reflection in daylight. They and ε are means over polarisations. The film is free-standing and has that mean ε, and the sunlight is AM1.5G. The sphere is far smaller than the wavelength, and a value for a range is a mean over photon energy.", "The lowest plasmon is taken as the first energy at which ε₁ rises through zero with an ε₂ under 2, or under 5 if that zero is sharp. The strongest peak of energy loss can lie far higher. Over 8 eV ε₁ often grazes zero, so the plasmon can be many eV wide, and another zero could have counted. Its energy hasn't been tested against measurement."], "structure": {"cell": {"a": 6.482, "b": 8.652, "c": 6.162, "beta": 118.88}, "sites": [["Ir", "4i", 0.3327, 0, 0.7344], ["Ir", "8j", 0.1389, 0.2843, 0.7516], ["In", "2a", 0, 0, 0], ["B", "2d", 0, 0.5, 0.5], ["B", "4g", 0, 0.3057, 0], ["B", "4h", 0, 0.104, 0.5]], "relaxed_in": "r²SCAN", "starting_structure": "a calculated one from the Alexandria database"}, "values": {"unscreened_plasma_energy_of_free_electrons_eV": 3.2, "least_unscreened_plasma_energy_over_polarisations_eV": 3.09, "polarisation_of_plasmon_and_onset": "none, as they are those of the mean ε", "lowest_plasmon_eV": 23.78, "interband_onset_eV": null, "reflectance_percent": {"450 nm": 47, "550 nm": 50, "633 nm": 51, "650 nm": 51}, "permittivity_at_633_nm": {"ε1": 5.8, "ε2": 21}, "interband_ε2": {"0.5 eV": 60, "0.75 eV": 32, "1 eV": 28, "1.25 eV": 26, "1.5 eV": 25, "2 eV": 21, "3 eV": 15, "5 eV": 11}, "colour_CIELAB": {"L*": 76, "a*": 0, "b*": 3, "C*": 3}, "sunlight_absorbed_by_an_opaque_piece_percent": 47, "daylight_through_a_10_nm_film_percent": 23, "width_of_hyperbolic_range_eV": 0.0, "absorption_of_a_small_sphere_in_water_um2_per_um3": {"400 to 700 nm": 12, "700 to 1350 nm": 4.8}, "mean_interband_ε2_from_800_to_2500_nm": 31}, "ground_state": {"method": "r²SCAN", "program": "dft", "energy_above_hull_meV_per_atom": 82, "magnetic_order": "none"}, "notes_on_the_results": {"notes": ["The free electrons' plasma energy is 3.20 eV (3.3 at 58° from a, 3.2 at 29° from c and 3.1 along b). The mean ε₁ first rises through zero at 0.82 eV, but with an ε₂ of 31 that is too damped to count as a plasmon. The lowest zero that is sharp, or has little loss, is the plasmon at 23.78 eV.", "The mean ε₂ of the transitions between bands is already over 1 at 0.3 eV, the lowest energy that is looked at, so no onset is given. A clear window, in which it stays under 1 just above the plasmon, is looked for only where the plasmon lies under 5 eV.", "At 633 nm, depending on the polarisation, the reflectance runs from 48 to 53%, a contrast of 4 points by the unrounded values.", "The absorption of a small sphere of it in water has no strong, clear peak between 0.5 and 5 eV, but rises to 41 μm² per μm³ by 5 eV. The sphere's plasmon needs ε₁ near −3.5 and a small ε₂.", "From 5.02 eV to 6.45 eV, ε₁ is negative for one polarisation and positive for another, and that is the widest of several such stretches. But to count as hyperbolic it has to be larger in size than ε₂ in both, and no such range is 0.05 eV wide. Within that stretch it comes nearest at 6.16 eV, where ε is −1.3 + 10i at 8° from c and 1.3 + 10i along b."]}, "run_times": {"this_property": ["r²SCAN single point with independent-particle optics (12 atoms, 392 k-points, 196-point k-mesh for the optics, 146 bands, k·p interpolation between the k-points): 33 s on 16 vCPUs (AMD EPYC)."]}}